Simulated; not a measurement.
{"formula": "Ag2CdSiTe2Se2", "space_group": "C2", "property": "point defect", "of": {"defect": "Se vacancy"}, "method": {"name": "DD-RSH-CAM supercell at one k-point, with the atoms held where r²SCAN+rVV10 left them after a search in PBEsol, and corrected for its size", "program": "VASP 6.6.1, with our DFT code for the band gap and the permittivities, and pydefect 0.10.1 for the correction", "known_error": "Seven anion vacancies' levels were 0.2 eV from measured ones on average."}, "notes": ["Charges from +2 to −2 were calculated, in a supercell of 48 atoms whose images lie 11.4 Å apart. There, at one mean-value k-point, away from Γ, VASP relaxed 13 defect structures with PBEsol, and then, with r²SCAN+rVV10, the best at each charge that the defect held. A relaxation stops, often at its first step in the second functional, once it is predicted to gain under 4 meV more in the first or 8 meV in the second, and that gain is counted. One that runs out of steps may have up to 50 meV left. The size correction (after Kumagai and Oba) uses a static permittivity of 10.2 to 11.5 by axis.", "Only the nearest neighbours are listed, so longer bonds may be left out.", "The remaining notes are on the crystal's structure and ground state.", "r²SCAN+rVV10 puts Cu's and Ag's filled d levels too high, so such a compound's gap is typically 0.6 to 1.1 eV too narrow, and can close.", "With spin–orbit coupling a gap in r²SCAN+rVV10 is usually too narrow, so it needn't be nearer the real one than the gap without."], "caution": "Some of these results are doubtful; see the notes after them.", "values": {"host_band_gap_eV": 1.6, "stable_charges": [2, 0, -1], "transition_levels": [{"charges": "+2/0", "above_valence_band_eV": 0.2, "below_conduction_band_eV": 1.4}, {"charges": "0/-1", "above_valence_band_eV": 1.4, "below_conduction_band_eV": 0.2}]}, "structure": {"cell": {"a": 13.541, "b": 6.044, "c": 6.004, "beta": 114.75}, "sites": [["Ag", "4c", 0.2487, 0, 0.2842], ["Cd", "2a", 0, 0.533, 0], ["Si", "2b", 0, 0.051, 0.5], ["Te", "4c", 0.1277, 0.8039, 0.8387], ["Se", "4c", 0.1102, 0.253, 0.3738]], "relaxed_in": "r²SCAN+rVV10", "starting_structure": "a calculated one from the Open Quantum Materials Database"}, "ground_state": {"method": "r²SCAN+rVV10", "program": "our DFT code", "energy_above_hull_meV_per_atom": 60, "magnetic_order": "none"}, "notes_on_the_results": {"notes": ["VASP then ran DD-RSH-CAM on five of the defect's structures and on the perfect cell, with the atoms held. Those are the states that were stable in r²SCAN or might become so, and the hybrid hasn't tested any other charge. The valence-band top is the perfect cell's highest level, moved by r²SCAN's step from its k-point to the true top, and the gap of 1.6 eV is DD-RSH-CAM's by our DFT code. These values leave out spin–orbit coupling, which narrows the ground state's gap by 0.11 eV. DD-RSH-CAM's share of exact exchange falls from 100% at short range to 12% at long range, which is the inverse of the crystal's electronic permittivity, and is half way between at 0.4 Å.", "As the Fermi level rises through the gap, the defect's charge goes from +2 to 0, then −1. (+2/0) lies 0.20 eV above the valence-band top and 1.40 eV below the conduction-band bottom. It takes more than one electron at once (negative U), and there the charge +1 lies 0.49 eV higher. (0/−1) lies 1.40 eV above the valence-band top and 0.20 eV below the conduction-band bottom.", "Counting from the valence-band top, the study from r²SCAN+rVV10's energies, in HSE06's gap of 1.3 eV, has (0/−1) at 1.09 eV. That puts (0/−1) 0.24 eV below HSE06's conduction-band bottom.", "At a charge of +2, its nearest Si (at first 2.29 Å away) moves about 0.65 Å outwards, its 2 nearest Ag (at first 2.61 to 2.64 Å away) move by 0.5 to 0.9 Å outwards, and its nearest Cd (at first 2.71 Å away) moves about 0.9 Å outwards. At a charge of 0, one Ag atom nearby moves 1.4 Å towards the site, and then has 1 Si at 2.66 Å, 1 Ag at 2.68 Å and 2 Te at 2.84 to 3.06 Å, while one other Ag atom moves 1.1 Å towards the site. At a charge of −1, with one unpaired electron and 70% of the atoms' spin on one Cd, one Si, two Ag and three Te, one Ag atom nearby moves 1.8 Å towards the site, and then has 1 Si at 2.47 Å, 1 Ag at 2.71 Å, 1 Cd at 2.80 Å and 1 Te at 2.83 Å, while one other Ag atom moves 1.4 Å towards the site.", "At a charge of 0, DD-RSH-CAM leaves a force of 0.7 eV/Å, net of any in the perfect cell, on an atom, so that state might gain up to some tenths of an eV by relaxing.", "That near the valence-band top, and at so high a charge, (+2/0) may not lie in the gap at all, given the error of the correction for the cell's size."]}, "run_times": {"this_property": ["Our DFT code, r²SCAN DFPT permittivity and Born charges with their ground state (8 atoms, 96 k-points, 320-point k-mesh for the density and further k-points of its own for the field's response): 3.1 min on 4 vCPUs (AMD EPYC 9R05).", "Our DFT code, RPA@r²SCAN dielectric matrix at one q-point with its ground state (8 atoms, 4 k-points, 931 empty bands, 150 eV screening cutoff): 25 s on 16 vCPUs (AMD EPYC).", "Our DFT code, DD-RSH-CAM single point (8 atoms, 75 k-points): 2.2 min on 16 vCPUs (Intel Xeon).", "Our DFT code, DD-RSH-CAM's screened stand-in single point with band energies (8 atoms, 75 k-points, bands at 2 k-points): 3.2 min on 16 vCPUs (AMD EPYC).", "Our DFT code, r²SCAN single point, 2 runs (8 atoms): 10 s (48 k-points) and 22 s (200 k-points) on 4 vCPUs.", "Our DFT code, r²SCAN single point with band energies, 3 runs (8 atoms, 96 k-points): from 16 s (bands at 17 k-points) to 44 s (bands at 180 k-points) on 4 vCPUs, summing to 96 s.", "Our DFT code, HSE06 single point with band energies (8 atoms, 75 k-points, bands at 2 k-points): 2.4 min on 16 vCPUs (AMD EPYC).", "Our DFT code, HSE06 single point (8 atoms, 75 k-points): 1.8 min on 16 vCPUs (AMD EPYC).", "Our DFT code, r²SCAN single point with band energies (8 atoms, 100 k-points, bands at 4 k-points): 16 s on 4 vCPUs (AMD EPYC).", "Our DFT code, r²SCAN DFPT Γ-point phonons, permittivity and Born charges with their ground state (8 atoms, 96 k-points, 648-point k-mesh for the density and further k-points of its own for the field's response): 3.2 min on 16 vCPUs (AMD EPYC).", "pydefect, finite-size charge corrections, 18 runs: 2 to 3 s each on 4 vCPUs (AMD EPYC), summing to 37 s.", "Its runs, timed or not, include those on the perfect crystal, and the semilocal search for the defect's structures."]}}